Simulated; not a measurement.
{"formula": "Cs2VTeSe2", "space_group": "C2/m", "property": "Bader charges", "method": {"name": "r²SCAN+rVV10, with Bader's analysis of the density", "program": "our DFT code", "known_error": "In our tests on over 100 crystals, our DFT code's and VASP's mean charges of an element differed by 0.01 e in the median, and by about 0.3 e at most, in perchlorates, where our DFT code's match a calculation with all the electrons."}, "notes": ["A Bader charge is not an oxidation state: in a salt it's usually smaller, and in an alloy it also counts how the atoms share the space.", "Our own script averages the atoms' charges, and gives any maximum of the density on a bond between two like atoms of a non-metal or metalloid to those atoms.", "The values leave out spin–orbit coupling.", "The remaining notes are on the crystal's structure and ground state.", "Without a U, the gap in r²SCAN+rVV10 of a compound with moments on an open d shell can be several times too narrow.", "r²SCAN+rVV10 can choose the wrong magnetic order, or give one to a crystal that really has none."], "structure": {"cell": {"a": 14.364, "b": 7.567, "c": 10.468, "beta": 125.16}, "sites": [["Cs", "4i", 0.0753, 0, 0.3554], ["Cs", "4i", 0.2754, 0, 0.164], ["V", "4i", 0.3983, 0, 0.8427], ["Te", "4i", 0.3998, 0, 0.6048], ["Se", "4g", 0, 0.2513, 0], ["Se", "4i", 0.2178, 0, 0.7778]], "relaxed_in": "r²SCAN+rVV10", "starting_structure": "a calculated one from the Open Quantum Materials Database"}, "values": {"mean_charges_e": {"Cs": 0.79, "V": 1.31, "Te": -0.92, "Se": -0.99}, "mean_basin_volumes_Å3": {"Cs": 40.3, "V": 12.0, "Te": 55.6, "Se": 41.9}}, "ground_state": {"method": "r²SCAN+rVV10", "program": "our DFT code", "energy_above_hull_meV_per_atom": 26, "magnetic_order": "antiferromagnetic"}, "run_times": {"this_property": ["Our DFT code, r²SCAN+rVV10 single point with Bader charges (24 atoms, 48 k-points, spin-polarised): 4.3 min on 16 vCPUs (Intel Xeon)."]}}